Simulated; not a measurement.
{"series": "Dopants on 6.25% of the Zn sites of ZnSe (1.4×10²¹ cm⁻³)", "what_changes": "the dopant", "about": "These values are gathered from the members' own records, and the series may have further members that aren't given here. A pair of members is compared in the methods that have both. The methods disagree on it if two put it in opposite orders, each by more than any stated margin, and it's otherwise too close to tell if one is within that margin. Signs are counted likewise. A percentage is null where the mean size is within the margin. Agreement between methods doesn't show that they're right.", "quantities": [{"quantity": "free electrons for each dopant, with holes negative", "methods_and_checks": ["Plane-wave PAW calculations in VASP 6.6.1 (our patched build) of ordered supercells with the undoped lattice, on r²SCAN's structures (with rVV10 in a layered host), with no spin–orbit coupling. Our own script unfolds their bands onto the host's."], "agreement": {"margin": 0.15, "all methods": {"on_each_pair's_order": {"agree": 3, "disagree": 0, "too_close_to_tell": 3}}, "r²SCAN against HSE06": {"on_each_pair's_order": {"agree": 3, "disagree": 0, "too_close_to_tell": 3}, "mean_difference": 0.0, "mean_absolute_difference_as_percent_of_the_mean_size": 0.0}, "TASK against HSE06": {"on_each_pair's_order": {"agree": 2, "disagree": 0, "too_close_to_tell": 1}, "mean_difference": 0.0, "mean_absolute_difference_as_percent_of_the_mean_size": 0.0}, "LAK against HSE06": {"on_each_pair's_order": {"agree": 2, "disagree": 0, "too_close_to_tell": 1}, "mean_difference": 0.0, "mean_absolute_difference_as_percent_of_the_mean_size": 0.0}}}, {"quantity": "the change in the gap between the host's band edges, at the undoped lattice, in eV", "methods_and_checks": ["Plane-wave PAW calculations in VASP 6.6.1 (our patched build) of ordered supercells with the undoped lattice, on r²SCAN's structures (with rVV10 in a layered host), with no spin–orbit coupling. Our own script unfolds their bands onto the host's. None of these functionals has the carriers' dynamical screening, which narrows a real doped crystal's gap, and only the hybrid has part of their exchange. The gap's narrowing by carriers missed our check: for Si in β-Ga₂O₃ and Zn in GaAs, HSE06 gave only about 12% of that inferred from measurements, and the meta-GGAs about 5%. For 11 isovalent dopants in tetrahedral hosts and In₂O₃, HSE06's change of gap, with the lattice free, always had the measured sign, and a median error of 0.02 eV, or 18% (15 to 34% in the meta-GGAs). It missed our check on the differences between one host's dopants. The array's shape matters. For 147 dopants in two shapes of cell, scaled to one concentration, r²SCAN's change of gap differed by a median of 0.012 eV (28% of it), and for one in ten by over 0.04 eV, or more than its own size. The edges are the host's own, at Γ and at Γ, and each is the mean of any states that the dopant splits, at one k-point of the cell. Its own states, a split-off one or another valley may lie further into the gap."], "agreement": {"margin": 0.01, "all methods": {"on_each_pair's_order": {"agree": 6, "disagree": 0}}, "HSE06 against r²SCAN": {"on_each_pair's_order": {"agree": 6, "disagree": 0}, "mean_difference": -0.033, "mean_absolute_difference_as_percent_of_the_mean_size": 41.5}, "TASK against r²SCAN": {"on_each_pair's_order": {"agree": 3, "disagree": 0}, "mean_difference": -0.00133, "mean_absolute_difference_as_percent_of_the_mean_size": 12.3}, "LAK against r²SCAN": {"on_each_pair's_order": {"agree": 3, "disagree": 0}, "mean_difference": -0.0103, "mean_absolute_difference_as_percent_of_the_mean_size": 14.1}}}, {"quantity": "the change in the gap once the lattice is free, in eV", "methods_and_checks": ["Plane-wave PAW calculations in VASP 6.6.1 (our patched build) of ordered supercells with the undoped lattice, on r²SCAN's structures (with rVV10 in a layered host), with no spin–orbit coupling. Our own script unfolds their bands onto the host's. None of these functionals has the carriers' dynamical screening, which narrows a real doped crystal's gap, and only the hybrid has part of their exchange. The gap's narrowing by carriers missed our check: for Si in β-Ga₂O₃ and Zn in GaAs, HSE06 gave only about 12% of that inferred from measurements, and the meta-GGAs about 5%. For 11 isovalent dopants in tetrahedral hosts and In₂O₃, HSE06's change of gap, with the lattice free, always had the measured sign, and a median error of 0.02 eV, or 18% (15 to 34% in the meta-GGAs). It missed our check on the differences between one host's dopants. The array's shape matters. For 147 dopants in two shapes of cell, scaled to one concentration, r²SCAN's change of gap differed by a median of 0.012 eV (28% of it), and for one in ten by over 0.04 eV, or more than its own size. The edges are the host's own, at Γ and at Γ, and each is the mean of any states that the dopant splits, at one k-point of the cell. Its own states, a split-off one or another valley may lie further into the gap. To that is added the undoped host's change of gap, in r²SCAN, under the strain that would free the doped cell."], "agreement": {"margin": 0.01, "all methods": {"on_each_pair's_order": {"agree": 5, "disagree": 0, "too_close_to_tell": 1}}, "HSE06 against r²SCAN": {"on_each_pair's_order": {"agree": 5, "disagree": 0, "too_close_to_tell": 1}, "mean_difference": -0.033, "mean_absolute_difference_as_percent_of_the_mean_size": 49.3}, "TASK against r²SCAN": {"on_each_pair's_order": {"agree": 3, "disagree": 0}, "mean_difference": -0.00133, "mean_absolute_difference_as_percent_of_the_mean_size": 15.2}, "LAK against r²SCAN": {"on_each_pair's_order": {"agree": 3, "disagree": 0}, "mean_difference": -0.0107, "mean_absolute_difference_as_percent_of_the_mean_size": 16.0}}}, {"quantity": "the Fermi level's depth into the valence band, in eV", "methods_and_checks": ["Plane-wave PAW calculations in VASP 6.6.1 (our patched build) of ordered supercells with the undoped lattice, on r²SCAN's structures (with rVV10 in a layered host), with no spin–orbit coupling. Our own script unfolds their bands onto the host's. The rise of the absorption edge, or of the Fermi level over the valence edge, missed our check: for 10 donors in oxides and GaN, HSE06's was always above the measured one, by a median of 0.24 eV, or 82%, and the meta-GGAs' by 0.23 to 0.29 eV. It had the right order in 39 of the 41 pairs of one lab's samples that differ by over 0.05 eV. Between two shapes of cell, for 120 donors and acceptors in r²SCAN, the dopant's effect on the Fermi level differed by a median of 0.006 eV (2% of its depth), and for one in ten by over 0.04 eV (9%). Its effect on the mass differed by under 4% of the mass for nine in ten."], "agreement": {"margin": 0.03, "all methods": {"on_each_pair's_order": {"agree": 2, "disagree": 0, "too_close_to_tell": 1}}, "r²SCAN against HSE06": {"on_each_pair's_order": {"agree": 2, "disagree": 0, "too_close_to_tell": 1}, "mean_difference": 0.00333, "mean_absolute_difference_as_percent_of_the_mean_size": 11.2}, "TASK against HSE06": {"on_each_pair's_order": {"agree": 0, "disagree": 0, "too_close_to_tell": 1}, "mean_difference": -0.012, "mean_absolute_difference_as_percent_of_the_mean_size": 5.7}, "LAK against HSE06": {"on_each_pair's_order": {"agree": 0, "disagree": 0, "too_close_to_tell": 1}, "mean_difference": -0.016, "mean_absolute_difference_as_percent_of_the_mean_size": 7.6}}}, {"quantity": "the holes' optical mass, in free electron masses", "methods_and_checks": ["Plane-wave PAW calculations in VASP 6.6.1 (our patched build) of ordered supercells with the undoped lattice, on r²SCAN's structures (with rVV10 in a layered host), with no spin–orbit coupling. Our own script unfolds their bands onto the host's. The masses missed our check against measured plasma energies: for 10 pairs of host and dopant, HSE06's median error was 32%, and the meta-GGAs' 19 to 34%. In HSE06, Mo in In₂O₃ got no mass, and counts as a miss. P in Ge was within 1%, Sn in In₂O₃ about 10% too light, C in GaAs 45% too heavy, and Nb in SrTiO₃ 65% too light. Two labs' masses for Al in ZnO themselves differ by a factor of 1.8. Between two shapes of cell, for 120 donors and acceptors in r²SCAN, the dopant's effect on the Fermi level differed by a median of 0.006 eV (2% of its depth), and for one in ten by over 0.04 eV (9%). Its effect on the mass differed by under 4% of the mass for nine in ten."], "agreement": {"margin": 0.06, "all methods": {"on_each_pair's_order": {"agree": 1, "disagree": 0, "too_close_to_tell": 2}}, "r²SCAN against HSE06": {"on_each_pair's_order": {"agree": 1, "disagree": 0, "too_close_to_tell": 2}, "mean_difference": 0.0487, "mean_absolute_difference_as_percent_of_the_mean_size": 6.4}, "TASK against HSE06": {"on_each_pair's_order": {"agree": 1, "disagree": 0}, "mean_difference": 0.053, "mean_absolute_difference_as_percent_of_the_mean_size": 6.9}, "LAK against HSE06": {"on_each_pair's_order": {"agree": 1, "disagree": 0}, "mean_difference": 0.066, "mean_absolute_difference_as_percent_of_the_mean_size": 8.6}}}, {"quantity": "the holes' optical mass over that of the undoped host's rigid bands with as many, less one, in %", "methods_and_checks": ["Plane-wave PAW calculations in VASP 6.6.1 (our patched build) of ordered supercells with the undoped lattice, on r²SCAN's structures (with rVV10 in a layered host), with no spin–orbit coupling. Our own script unfolds their bands onto the host's. Between two shapes of cell, for 120 donors and acceptors in r²SCAN, the dopant's effect on the Fermi level differed by a median of 0.006 eV (2% of its depth), and for one in ten by over 0.04 eV (9%). Its effect on the mass differed by under 4% of the mass for nine in ten."], "agreement": {"margin": 8.0, "all methods": {"on_each_pair's_order": {"agree": 1, "disagree": 0, "too_close_to_tell": 2}}, "r²SCAN against HSE06": {"on_each_pair's_order": {"agree": 1, "disagree": 0, "too_close_to_tell": 2}, "mean_difference": 3.0, "mean_absolute_difference_as_percent_of_the_mean_size": 25.7}, "TASK against HSE06": {"on_each_pair's_order": {"agree": 1, "disagree": 0}, "mean_difference": 4.0, "mean_absolute_difference_as_percent_of_the_mean_size": 34.8}, "LAK against HSE06": {"on_each_pair's_order": {"agree": 1, "disagree": 0}, "mean_difference": 1.5, "mean_absolute_difference_as_percent_of_the_mean_size": 13.0}}}, {"quantity": "the rise of the vertical absorption edge with holes, at the undoped lattice, in eV", "methods_and_checks": ["Plane-wave PAW calculations in VASP 6.6.1 (our patched build) of ordered supercells with the undoped lattice, on r²SCAN's structures (with rVV10 in a layered host), with no spin–orbit coupling. Our own script unfolds their bands onto the host's. None of these functionals has the carriers' dynamical screening, which narrows a real doped crystal's gap, and only the hybrid has part of their exchange. The rise of the absorption edge, or of the Fermi level over the valence edge, missed our check: for 10 donors in oxides and GaN, HSE06's was always above the measured one, by a median of 0.24 eV, or 82%, and the meta-GGAs' by 0.23 to 0.29 eV. It had the right order in 39 of the 41 pairs of one lab's samples that differ by over 0.05 eV."], "agreement": {"margin": 0.03, "all methods": {"on_each_pair's_order": {"agree": 3, "disagree": 0}}, "r²SCAN against HSE06": {"on_each_pair's_order": {"agree": 3, "disagree": 0}, "mean_difference": 0.071, "mean_absolute_difference_as_percent_of_the_mean_size": 20.4}, "TASK against HSE06": {"on_each_pair's_order": {"agree": 1, "disagree": 0}, "mean_difference": 0.0175, "mean_absolute_difference_as_percent_of_the_mean_size": 3.5}, "LAK against HSE06": {"on_each_pair's_order": {"agree": 1, "disagree": 0}, "mean_difference": -0.0105, "mean_absolute_difference_as_percent_of_the_mean_size": 2.1}}}, {"quantity": "the lattice's mean linear strain over the dopants' density, in Å³", "methods_and_checks": [{"for": ["Li", "Na", "Cu", "Ga", "In"], "about": "r²SCAN in VASP 6.6.1 (our patched build): the stress of an ordered supercell, relaxed at the undoped lattice, over the host's stiffness. Against measured lattices, for 17 dopants in Si, Ge, diamond, GaAs, GaSb and two oxides, the median error in the strain over the dopants' density was 0.25 Å³, or 9%, with every sign right, which passed our check. In those oxides, Nb's in SrTiO₃ was 1% too large, and Sn's in In₂O₃ 37% too small. It has no layered host."}, {"for": ["Al"], "about": "r²SCAN in VASP 6.6.1 (our patched build): the stress of an ordered supercell, relaxed at the undoped lattice, over the host's stiffness. Against measured lattices, for 17 dopants in Si, Ge, diamond, GaAs, GaSb and two oxides, the median error in the strain over the dopants' density was 0.25 Å³, or 9%, with every sign right, which passed our check. In those oxides, Nb's in SrTiO₃ was 1% too large, and Sn's in In₂O₃ 37% too small. It has no layered host. "}]}, {"quantity": "the scattering potential for holes, in eV Å³", "methods_and_checks": ["Plane-wave PAW calculations in VASP 6.6.1 (our patched build) of ordered supercells with the undoped lattice, on r²SCAN's structures (with rVV10 in a layered host), with no spin–orbit coupling. Our own script unfolds their bands onto the host's. The array folds host states near the valence edge onto each other, and the dopant's self-consistent potential mixes them. The scattering potential is the root-mean-square matrix element between those that first become nearly level, about 0.21 eV from the edge and 0.78 Å⁻¹ apart, times the cell's volume. Where a second band is nearly level at the same wavevector, the mean includes the element with it too, which may be zero by symmetry. In the Born approximation the rate of scattering between them goes as its square. It isn't a mobility, and says nothing of scattering between other states. It's left out where the dopant mixes them strongly with further levels. It hasn't been checked against measurements."], "agreement": {"margin": 10.0, "all methods": {"on_each_pair's_order": {"agree": 3, "disagree": 0}}, "r²SCAN against HSE06": {"on_each_pair's_order": {"agree": 3, "disagree": 0}, "mean_difference": 2.33, "mean_absolute_difference_as_percent_of_the_mean_size": 6.1}, "TASK against HSE06": {"on_each_pair's_order": {"agree": 1, "disagree": 0}, "mean_difference": -1.0, "mean_absolute_difference_as_percent_of_the_mean_size": 2.4}, "LAK against HSE06": {"on_each_pair's_order": {"agree": 1, "disagree": 0}, "mean_difference": -2.0, "mean_absolute_difference_as_percent_of_the_mean_size": 4.8}}}, {"quantity": "the gap between the cell's own filled and empty bands, at the undoped lattice, in eV", "methods_and_checks": ["Plane-wave PAW calculations in VASP 6.6.1 (our patched build) of ordered supercells with the undoped lattice, on r²SCAN's structures (with rVV10 in a layered host), with no spin–orbit coupling. Our own script unfolds their bands onto the host's. It's over the k-points that were run, and counts the dopant's own bands. It's negative where they overlap, and isn't given where the carriers are clearly free or a band is partly filled."], "agreement": {"margin": 0.01, "all methods": {"on_each_pair's_order": {"agree": 0, "disagree": 0, "too_close_to_tell": 1}}, "r²SCAN against HSE06": {"on_each_pair's_order": {"agree": 1, "disagree": 0}, "mean_difference": -0.323, "mean_absolute_difference_as_percent_of_the_mean_size": 131.0}, "TASK against HSE06": {"on_each_pair's_order": {"agree": 0, "disagree": 0, "too_close_to_tell": 1}, "mean_difference": 0.345, "mean_absolute_difference_as_percent_of_the_mean_size": 139.8}, "LAK against HSE06": {"on_each_pair's_order": {"agree": 1, "disagree": 0}, "mean_difference": 0.0765, "mean_absolute_difference_as_percent_of_the_mean_size": 31.0}}}]}